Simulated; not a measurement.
{"formula": "Zn3N2", "space_group": "Ia-3", "property": "effective masses", "method": {"name": "r²SCAN without spin–orbit coupling or phonons, as the bare bands' conductivity masses, averaged over each edge's carriers at 300 K", "program": "Our DFT code and BoltzTraP2 26.3.1"}, "notes": ["The distance to the next band is the least at one k-point, among the states within 0.1 eV of the edge.", "A density-of-states mass gives the effective density of states at 300 K, and can lie under the conductivity mass where a band isn't parabolic."], "caution": "Some of these results are doubtful; see the notes after them.", "values": {"electron_mass_mₑ": 0.035, "electron_density_of_states_mass_mₑ": 0.027, "effective_density_of_conduction_states_at_300_K_per_cm3": 1.1e+17, "conduction_bottom_at": "Γ", "distance_to_the_next_conduction_band_eV": 2.3, "hole_mass_mₑ": 1.1, "hole_density_of_states_mass_mₑ": 3.0, "effective_density_of_valence_states_at_300_K_per_cm3": 1.3e+20, "valence_top_at": "Γ", "distance_to_the_next_valence_band_eV": 0.0}, "structure": {"cell": {"a": 9.716}, "sites": [["Zn", "48e", 0.0997, 0.1484, 0.6234], ["N", "8a", 0, 0, 0], ["N", "24d", 0.2706, 0, 0.25]], "relaxed_in": "r²SCAN", "starting_structure": "a calculated one from the Materials Project"}, "measured": ["The measured electron mass is 0.08 ± 0.03 mₑ, derived with a model of a nonparabolic band, by optical measurements, on films (Cao et al., Journal of Applied Physics, 2016).", "A mass that is measured cold, with few carriers, is for the band's edge, and in a polar crystal is raised by phonons, unless it has been corrected for that. A light band usually flattens away from its edge, so a mean over warm carriers is somewhat heavier."], "ground_state": {"method": "r²SCAN", "program": "our DFT code", "energy_above_hull_meV_per_atom": 0, "magnetic_order": "none"}, "notes_on_the_results": {"notes": ["Three bands meet at the valence top.", "The gap of these bands, 0.12 eV, is well under HSE06's with spin–orbit coupling, 0.91, so a light band's mass is probably too light.", "The remaining notes are on the crystal's structure and ground state.", "Only estimates put some other structures of this formula higher, so one may still be lower. They rest partly on a stored DFT result in ABINIT's r²SCAN, shifted by a fit to the scale of our DFT code's r²SCAN, and partly on a structure that a learned potential relaxed, and DFT didn't.", "In r²SCAN, a gap as narrow as this crystal's is often half the real one, or less."], "on_the_method": {"known_error": "These bands' gap is far from HSE06's, which our tests don't cover, and a light band's mass can then be off by a factor of two or more."}}, "run_times": {"this_property": ["Our DFT code, r²SCAN single point with band energies, 6 runs (40 atoms, 4×4×4 k-mesh): from 12 s (bands at 11 k-points) to 80 s (bands at 320 k-points) on 16 vCPUs (AMD EPYC), summing to 5.5 min.", "Our DFT code, r²SCAN single point with band energies (40 atoms, 4×4×4 k-mesh, bands at 1 k-point): 13 s on 4 vCPUs (AMD EPYC).", "BoltzTraP2, band interpolation and Boltzmann transport (40 atoms, 9 bands, 527 irreducible k-points): 14 s on 4 vCPUs (Intel Xeon).", "Together these used 90 vCPU-minutes."]}}